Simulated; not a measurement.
{"formula": "GeH3SBr3", "space_group": "Pc", "property": "relaxed structure and formation energy", "method": {"name": "r²SCAN+rVV10", "program": "dft", "known_error": "On molecular and organic crystals with hydrogen in our tests, none with a Hubbard U, it put 14 formation energies 0.1 eV per atom below their measured enthalpies, and made volumes 5% too small, on average. Its competing phases and elements may have used any of our builds. Put on one zero, their energies agreed within 0.13 meV per atom in nine of ten, but about one magnetic run in fifty ended in another state."}, "notes": ["The hull is built from a list of measured and predicted phases of these elements, in the same method. Most of those were relaxed by a learned potential and then loosely by DFT, which in a few left the potential's cell as it was.", "The formation energy leaves out zero-point energy, which matters with so much hydrogen.", "The cohesive energy is relative to free atoms, and not to free molecules.", "A label such as H1 counts that element's sites, in the structure's order.", "Our list of phases has no other structure of this formula, so none was compared."], "caution": "Some of these results are doubtful; see the notes after them.", "structure": {"cell": {"a": 5.643, "b": 7.684, "c": 8.108, "beta": 90.99}, "sites": [["Ge", "2a", 0, 0.2276, 0], ["H", "2a", 0.3367, 0.3926, 0.5753], ["H", "2a", 0.5252, 0.2266, 0.7116], ["H", "2a", 0.6901, 0.3948, 0.5685], ["S", "2a", 0.5133, 0.2752, 0.5453], ["Br", "2a", 0.0212, 0.0479, 0.6617], ["Br", "2a", 0.0189, 0.4474, 0.2396], ["Br", "2a", 0.5434, 0.2304, 0.9815]], "relaxed_in": "r²SCAN+rVV10", "before_relaxation": {"source": "a calculated one from the Alexandria database", "space_group": "Pc", "cell": {"a": 6.096, "b": 7.902, "c": 8.738, "beta": 95.32}, "sites": [["Ge", "2a", 0, 0.2293, 0], ["H", "2a", 0.2544, 0.378, 0.594], ["H", "2a", 0.5273, 0.2701, 0.6932], ["H", "2a", 0.5426, 0.4382, 0.5183], ["S", "2a", 0.4347, 0.2878, 0.5417], ["Br", "2a", 0.0074, 0.0191, 0.6746], ["Br", "2a", 0.0386, 0.4624, 0.2113], ["Br", "2a", 0.5768, 0.2614, 0.9564]]}}, "values": {"formation_energy_eV_per_atom": -0.368, "energy_above_hull_meV_per_atom": 18, "cohesive_energy_eV_per_atom": 2.69, "band_gap_eV": 1.53, "gap_is_direct": true, "least_direct_gap_eV": 1.53, "density_g_per_cm3": 3.28, "volume_Å3_per_atom": 21.97, "magnetic_order": "none", "dimensions_of_bonding": 0, "is_polar": true, "nearest_neighbours_Å": {"H–S": 1.37, "H–Br": 2.19, "Ge–Br": 2.49}, "neighbours": {"Ge": "6 Br (3 at 2.49 to 2.58 and 3 at 3.07 to 3.27 Å)", "H1 and H3": "1 S at 1.37 Å, facing 1 Br at 2.57 to 2.60 Å (S–H···Br 154 to 158°)", "H2": "1 S at 1.40 Å, facing 1 Br at 2.19 Å (S–H···Br 164°)", "S": "3 H (2 at 1.37 and 1 at 1.40 Å)", "Br1": "2 Ge at 2.49 and 3.07 Å (148° apart)", "Br2": "2 H at 2.57 and 2.60 Å (bonded to other atoms) and 2 Ge at 2.58 and 3.27 Å (Ge–Br–Ge 170°)", "Br3": "1 H at 2.19 Å (bonded to another atom) and 2 Ge at 2.58 and 3.07 Å (Ge–Br–Ge 174°)"}, "lowest_mixture_of_other_formulas": [{"formula": "GeBr4", "space_group": "Pa-3", "share_of_atoms": 0.469, "formation_energy_eV_per_atom": -0.67, "structure_is_from": "the Materials Project"}, {"formula": "H2", "space_group": "I4/mmm", "share_of_atoms": 0.25, "formation_energy_eV_per_atom": -0.004, "structure_is_from": "the Materials Project"}, {"formula": "H2S", "space_group": "Pbcm", "share_of_atoms": 0.188, "formation_energy_eV_per_atom": -0.175, "structure_is_from": "the Materials Project"}, {"formula": "GeS2", "space_group": "I-42d", "share_of_atoms": 0.094, "formation_energy_eV_per_atom": -0.399, "structure_is_from": "the Materials Project"}], "energy_above_that_mixture_meV_per_atom": 18}, "notes_on_the_results": {"notes": ["DFT reaches this structure both by itself and after a learned potential has taken the relaxation's first steps. No distortion of lower symmetry was looked for, except any that an order of spins or orbitals brings, so the crystal may be unstable against one.", "The crystal's relaxation moved far from the starting structure.", "Through its 6 Br, Ge shares corners with 6 Ge (Ge–Br–Ge 148 to 174°). That count leaves out S.", "The strongest bonds, judged by their lengths, form separate GeBr₃ and H₃S groups, and the shortest contact between those is H–Br at 2.19 Å. Between atoms other than H it is Ge–Br at 3.07 Å.", "The formation energy is relative to diamond Ge, H₂ molecules, orthorhombic S₈ and solid Br₂.", "No moments survive from a start with parallel spins.", "The band gap is direct, at the zone-boundary point k = (0.5, 0, 0). Here k is in the reciprocal axes of the conventional cell.", "In our tests on crystals of molecules, so narrow a gap in r²SCAN+rVV10 was typically 25 to 40% narrower than HSE06's, which may itself be too narrow."]}, "run_times": {"relaxation_and_ground_state": ["The learned potential PET-MAD, first guess at the structure, which DFT may not use (16 atoms): 13 s on 4 vCPUs (AMD EPYC).", "r²SCAN+rVV10 single point, 2 runs (16 atoms, 24 k-points, spin-polarised): 30 to 33 s each on 4 vCPUs (Intel Xeon).", "r²SCAN+rVV10 relaxation, 5 runs (16 atoms): from 7 s (16 k-points, 2 steps) to 25 s (112 k-points, 8 steps) on 16 vCPUs (Intel Xeon), summing to 76 s.", "r²SCAN+rVV10 single point with band energies (16 atoms, 24 k-points, bands at 77 k-points): 13 s on 16 vCPUs (Intel Xeon).", "r²SCAN+rVV10 single point with band energies (16 atoms, 24 k-points, bands at 5 k-points): 8 s on 4 vCPUs (Intel Xeon).", "Together these used 29 vCPU-minutes."]}}